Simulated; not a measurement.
{"formula": "Cu2MgTiSe4", "space_group": "I-42m", "property": "second-order optical susceptibility", "method": {"name": "r²SCAN perturbation theory to third order, for the electrons at low frequency with the ions held", "program": "The DFT code, with our own scripts for the figures over directions", "known_error": "In our tests on CdTe, ZnGeP₂, GaAs and ZnO, whose gaps in r²SCAN are under 1.5 eV, the largest entries were 1.2, 1.2, 1.35 and 3.2 times those measured with infrared light (ZnO's by Zu et al., arXiv:2304.14532), and a smaller entry was far rougher."}, "notes": ["The response has local fields but no excitons, and keeps r²SCAN's own gap, which is about 0.9 eV on its k-mesh, though a mesh can miss the band edges.", "d is half of χ⁽²⁾, in Voigt's notation with x, y and z along a, b and c. Symmetry, and Kleinman's at low frequency, gives the entries that aren't listed, and all change sign in the inverted crystal.", "A powder's d is Kurtz and Perry's root mean square over orientations, which ignores phase matching. The largest d is a size, without its sign.", "Copper's filled 3d levels lie too high in r²SCAN, which often makes the gap far too narrow, so the electrons' response may be several times too large.", "A direction in square brackets is a lattice vector's.", "The remaining notes are on the crystal's structure and ground state.", "r²SCAN puts Cu's and Ag's filled d levels too high, so such a compound's gap is typically 0.6 to 1.1 eV too narrow, and can close."], "structure": {"cell": {"a": 5.737, "c": 11.089}, "sites": [["Cu", "4d", 0, 0.5, 0.25], ["Mg", "2a", 0, 0, 0], ["Ti", "2b", 0, 0, 0.5], ["Se", "8i", 0.2377, 0.2377, 0.3691]], "relaxed_in": "r²SCAN", "starting_structure": "a calculated one from the Alexandria database"}, "values": {"powder_d_pm_per_V": 78.4, "largest_d_with_pump_and_harmonic_polarised_alike_pm_per_V": 107, "light_polarised_for_that_d": "along [221]", "d_pm_per_V": {"d14": -92.7}, "refractive_indices_for_light_polarised": {"across c": 2.98, "along c": 3.339}, "miller_ratio_pm_per_V": 0.122}, "ground_state": {"method": "r²SCAN", "program": "dft", "energy_above_hull_meV_per_atom": 73, "magnetic_order": "none"}, "notes_on_the_results": {"notes": ["Miller's ratio is the powder's d over the cube of the mean linear susceptibility. The run bounds its own numerical error at 0.43 pm/V in an entry of d."]}, "run_times": {"this_property": ["r²SCAN DFPT Raman tensors and χ⁽²⁾ with their ground state (8 atoms, 4×4×4 k-mesh, 7×7×7 k-mesh for the density and further k-points of its own for the field's response): 1.7 min on 16 vCPUs (Intel Xeon)."]}}